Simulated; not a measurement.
{"formula": "YRh2Ge2", "space_group": "I4/mmm", "property": "core-level binding energy in X-ray photoemission", "of": {"line": "Rh 3d5/2"}, "method": {"name": "HSE06 without the valence electrons' spin–orbit coupling, with a core electron lifted to the Fermi level on one atom in a supercell of 40 atoms, and the valence electrons relaxed (ΔSCF)", "program": "dft", "known_error": "In our tests without moments, this calculation in HSE06 put 15 measured lines of elements past Ti too low by 0.4 to 2.8 eV, so only differences between one element's crystals should be set against measurements."}, "notes": ["The energies are the calculation's own, with no measured line to set their scale. In the supercell, the DFT code's search for a lower state of the electrons was off. Satellites, vibrations and surfaces are left out."], "values": {"binding_energy_from_the_fermi_level_eV": 305.6, "counted_from": "the Fermi level"}, "structure": {"cell": {"a": 4.109, "c": 10.304}, "sites": [["Y", "2a", 0, 0, 0], ["Rh", "4d", 0, 0.5, 0.25], ["Ge", "4e", 0, 0, 0.3779]], "relaxed_in": "r²SCAN", "starting_structure": "a measured one from the Crystallography Open Database"}, "ground_state": {"method": "r²SCAN", "program": "dft", "energy_above_hull_meV_per_atom": 0, "magnetic_order": "none"}, "notes_on_the_results": {"notes": ["The same calculation in plain r²SCAN gives 307.68 eV. Part of that difference is the core's own, and alike in all of the element's crystals."]}, "run_times": {"this_property": ["HSE06 single point (5 atoms, 256 k-points): 23 s on 16 vCPUs (AMD EPYC).", "HSE06 ΔSCF core-level binding energy from a ground state and a spin-polarised core-hole run (40 atoms, 32 k-points): 35 min on 32 vCPUs (Intel Xeon).", "r²SCAN single point (5 atoms, 256 k-points): 3 s on 4 vCPUs (AMD EPYC).", "r²SCAN ΔSCF core-level binding energy from a ground state and a spin-polarised core-hole run (40 atoms, 32 k-points): 1.8 min on 16 vCPUs (AMD EPYC).", "Together these used 19 vCPU-hours."]}}